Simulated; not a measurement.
{"material": "Bi(0001) on ZrSiO₄(101) (zircon structure)", "family": "metal films on oxides and halides", "design": {"metal": "Bi(0001)", "substrate": "ZrSiO4(101)"}, "interface": "Bi(0001) on ZrSiO₄(101) (zircon structure)", "metal_structure": "α-arsenic", "model": "A clean film on a clean face, at 0 K. It is strained to a common cell with at least six of its atoms to a layer, and never to a smaller one or a multiple of that, even where the two lattices match, so it usually meets the face at many different sites. The work of adhesion is the work to part them, or twice the metal's surface energy if that is less. The contact angle follows from it by the Young–Dupré equation.", "method": "r²SCAN+rVV10 with PAW at 450 eV, in the DFT code. The learned potential PET-MAD searched for the face's reconstruction and the film's placing, and DFT relaxed the lowest that it found, with the ceramic's lower half held and the film's outer layers rigid. There is no dipole correction. Each material's crystal and surface energy, and an insulator's band edges, were calculated once beforehand, and aren't among this design's timed runs.", "check_against_measurements": {"summary": "The work of adhesion was compared with published wetting, mostly read at second hand (Harding 1970, Ogino 1973, Li 1992, Gladkikh 2015, and others). Nearly all is of liquid drops, whose works were divided by 0.78, the median ratio of the liquids' measured tensions to the calculated surface energies. On 46 pairs, changes were 0.73 J/m² off, against 0.84 for predicting none, but changes of substrate alone were no better than predicting none, and Fe, Co and Ni on silica came out about 1 J/m² too low. So the least change is supported only for a change of metal. A single contact angle, fitted to all pairs, does better, at 0.60. Pairs that reacted in the laboratory were left out, though some are allowed here, such as Ti on MgO. The angle was not scored, and the height and the barrier are unchecked. Three pairs that were found later, on Y₂O₃ and BaTiO₃, were missed by 0.4 to 0.6 J/m², and leave those figures nearly as they are. Only 16 of the listed crystals were compared, so the rest are unchecked, as are films of Sb, Bi and compounds.", "properties": {"work of adhesion": {"bar": "missed, with an error in a change of 0.73 J/m² where at most 0.45 was allowed, and 73% of signs right where 80% were needed", "least_change_taken_as_resolved": "0.8 J/m²"}}, "failed": {"a work of adhesion's change between two substrates": "an error in a change of 0.68 J/m², against a bar of 0.45 and 0.60 for predicting no change"}}, "warnings": ["There is no spin–orbit coupling, which weakens the bonds of metallic bismuth, and lowers the conduction edge of a compound of lead or bismuth."], "work_of_adhesion_J_per_m2": 0.46, "work_to_part_J_per_m2": 0.46, "work_to_part_before_sides_relax_J_per_m2": 0.55, "work_to_part_by_PET_MAD_J_per_m2": 0.31, "contact_angle_degrees": 62, "metal_surface_energy_J_per_m2": 0.31, "ceramic_surface_energy_mean_of_both_faces_J_per_m2": 1.92, "first_layer_above_highest_ceramic_atom_angstrom": 2.65, "first_layer_to_nearest_ceramic_atom": {"Bi–Zr": {"least_angstrom": 3.16, "mean_angstrom": 3.54}, "Bi–O": {"least_angstrom": 2.73, "mean_angstrom": 3.14}, "Bi–Si": {"least_angstrom": 3.42, "mean_angstrom": 4.04}}, "in_the_top_angstrom_of_a_cell_of_the_bare_face": "4 O, 1 Zr and 1 Si", "area_angstrom2": 147.2, "film_principal_strains": [0.0548, -0.0141], "angle_as_laid_between_film_shortest_in_plane_bond_and_face_shortest_repeat_degrees": 25.1, "k_mesh": [3, 2, 1], "electron_barrier_with_HSE06_edges_eV": 3.35, "ceramic_HSE06_gap_on_its_mesh_eV": 6.51, "barrier_range_over_the_middle_atoms_eV": 0.71, "barrier_definition": "The bulk's HSE06 conduction edge, lined up on the electrostatic potential at the slab's middle atoms, less the slab's r²SCAN+rVV10 Fermi level. The range is the span of those atoms' line-ups. That span is between single sites of a thin, relaxed slab, and isn't the mean's error. In 173 test designs the innermost atoms alone moved the mean by at most about 0.25 eV.", "bulk_HSE06_and_r2SCAN_edges_seconds_on_16_CPUs": 24, "crystals": ["Bi is indexed in R-3m, with a = 4.521 Å, c = 12.034 Å, as DFT relaxed it. It started from the Crystallography Open Database's entry 9009658, which PET-MAD relaxed first."], "structure_relaxed_by_PET_MAD": {"cell_angstrom": [[-7.16, 5.308, 0.0], [-6.257, -15.924, 0.0], [0.0, 0.0, 30.724]], "elements": ["Zr", "Zr", "Zr", "Zr", "Zr", "O", "O", "O", "O", "O", "O", "O", "O", "O", "O", "O", "O", "O", "O", "O", "O", "O", "O", "O", "O", "Si", "Si", "Si", "Si", "Si", "Si", "Si", "Si", "Si", "Si", "O", "O", "O", "O", "O", "O", "O", "O", "O", "O", "O", "O", "O", "O", "O", "O", "O", "O", "O", "O", "Zr", "Zr", "Zr", "Zr", "Zr", "Zr", "Zr", "Zr", "Zr", "Zr", "O", "O", "O", "O", "O", "O", "O", "O", "O", "O", "O", "O", "O", "O", "O", "O", "O", "O", "O", "O", "Si", "Si", "Si", "Si", "Si", "Si", "Si", "Si", "Si", "Si", "O", "O", "O", "O", "O", "O", "O", "O", "O", "O", "O", "O", "O", "O", "O", "O", "O", "O", "O", "O", "Zr", "Zr", "Zr", "Zr", "Zr", "Bi", "Bi", "Bi", "Bi", "Bi", "Bi", "Bi", "Bi", "Bi", "Bi", "Bi", "Bi", "Bi", "Bi", "Bi", "Bi", "Bi", "Bi", "Bi", "Bi", "Bi", "Bi", "Bi", "Bi", "Bi", "Bi", "Bi", "Bi", "Bi", "Bi", "Bi", "Bi", "Bi", "Bi", "Bi", "Bi", "Bi", "Bi", "Bi", "Bi", "Bi", "Bi", "Bi", "Bi", "Bi", "Bi", "Bi", "Bi"], "positions_angstrom": [[-7.062, -9.158, 5.588], [-8.674, -3.85, 5.588], [-3.127, -3.85, 5.588], [-4.74, 1.458, 5.588], [-12.609, -9.158, 5.588], [-6.069, -7.406, 5.5], [-7.682, -2.098, 5.5], [-2.134, -2.098, 5.5], [-10.004, -12.714, 5.5], [-11.617, -7.406, 5.5], [-4.514, -5.309, 5.5], [-6.127, -0.001, 5.5], [-0.579, -0.001, 5.5], [-8.449, -10.617, 5.5], [-10.062, -5.309, 5.5], [-3.137, -7.955, 5.89], [-4.75, -2.647, 5.89], [-6.362, 2.661, 5.89], [-7.072, -13.263, 5.89], [-8.684, -7.955, 5.89], [-5.495, -10.319, 6.271], [-7.108, -5.011, 6.271], [-8.721, 0.297, 6.271], [-3.173, 0.297, 6.271], [-11.043, -10.319, 6.271], [-5.768, -6.004, 6.243], [-7.381, -0.696, 6.243], [-1.833, -0.696, 6.243], [-9.703, -11.312, 6.243], [-11.316, -6.004, 6.243], [-8.624, -8.001, 7.475], [-10.237, -2.692, 7.475], [-4.689, -2.692, 7.475], [-6.302, 2.616, 7.475], [-7.011, -13.308, 7.475], [-7.294, -8.987, 7.636], [-8.907, -3.679, 7.636], [-3.359, -3.679, 7.636], [-4.972, 1.629, 7.636], [-5.681, -14.295, 7.636], [-5.643, -6.097, 7.909], [-7.256, -0.789, 7.909], [-1.708, -0.789, 7.909], [-9.578, -11.405, 7.909], [-11.191, -6.097, 7.909], [-4.353, -8.579, 8.271], [-5.966, -3.271, 8.271], [-7.579, 2.037, 8.271], [-8.288, -13.887, 8.271], [-9.901, -8.579, 8.271], [-8.441, -6.611, 8.271], [-2.894, -6.611, 8.271], [-4.506, -1.303, 8.271], [-6.119, 4.005, 8.271], [-6.828, -11.919, 8.271], [-5.774, -10.114, 8.592], [-7.386, -4.806, 8.592], [-8.999, 0.502, 8.592], [-3.452, 0.502, 8.592], [-11.321, -10.114, 8.592], [-4.679, -6.813, 9.654], [-6.301, -1.492, 9.662], [-0.756, -1.494, 9.66], [-8.624, -12.119, 9.657], [-10.233, -6.805, 9.654], [-7.542, -10.325, 10.028], [-9.149, -5.02, 10.037], [-3.621, -5.026, 9.997], [-5.23, 0.286, 10.012], [-13.087, -10.326, 10.01], [-6.077, -8.353, 10.032], [-7.69, -3.052, 10.038], [-2.153, -3.054, 10.006], [-3.762, 2.256, 10.02], [-11.621, -8.353, 10.013], [-6.407, -5.534, 10.376], [-8.026, -0.234, 10.385], [-2.475, -0.21, 10.372], [-10.348, -10.872, 10.356], [-4.761, -10.825, 10.351], [-10.306, -2.626, 10.694], [-4.779, -2.631, 10.641], [-6.392, 2.676, 10.644], [-7.093, -13.247, 10.642], [-8.707, -7.926, 10.662], [-7.384, -8.914, 10.808], [-8.988, -3.614, 10.821], [-3.457, -3.617, 10.775], [-5.066, 1.692, 10.798], [-5.763, -14.226, 10.788], [-6.267, -5.6, 12.027], [-7.895, -0.318, 12.046], [-2.344, -0.301, 12.038], [-10.244, -10.979, 12.01], [-4.655, -10.908, 12.013], [-4.952, -6.588, 12.026], [-6.562, -1.3, 12.054], [-1.023, -1.3, 11.997], [-8.891, -11.924, 12.04], [-10.494, -6.601, 12.039], [-7.333, -8.94, 12.409], [-8.899, -3.685, 12.433], [-3.405, -3.696, 12.365], [-5.012, 1.631, 12.391], [-5.689, -14.263, 12.379], [-7.542, -6.278, 12.809], [-9.145, -1.016, 12.81], [-3.604, -0.976, 12.783], [-11.483, -11.635, 12.784], [-5.955, -11.549, 12.698], [-4.347, -9.519, 12.765], [-6.074, -4.212, 12.824], [-7.641, 1.083, 12.804], [-2.055, 1.093, 12.801], [-10.001, -9.537, 12.708], [-3.434, -7.728, 12.774], [-4.974, -2.443, 12.728], [-6.644, 2.853, 12.722], [-7.304, -13.068, 12.72], [-9.005, -7.823, 12.745], [-8.33, -4.861, 14.563], [-12.208, -2.383, 15.584], [-12.854, -7.238, 15.546], [-13.478, -11.868, 15.696], [-14.173, -16.323, 15.508], [-16.169, -4.791, 15.396], [-17.091, -9.165, 15.4], [-17.751, -13.706, 15.778], [-9.453, -2.699, 16.827], [-13.38, 0.081, 16.905], [-13.633, -4.732, 17.118], [-14.529, -9.389, 17.097], [-15.086, -13.988, 17.229], [-9.85, -7.288, 16.292], [-10.787, -12.044, 17.108], [-18.73, -11.182, 17.154], [-6.753, -2.724, 19.6], [-10.333, -0.07, 19.6], [-11.002, -4.714, 19.6], [-11.671, -9.359, 19.6], [-12.34, -14.003, 19.6], [-14.582, -2.06, 19.6], [-15.252, -6.705, 19.6], [-15.921, -11.349, 19.6], [-8.392, -4.935, 21.213], [-11.973, -2.281, 21.213], [-12.642, -6.926, 21.213], [-13.311, -11.57, 21.213], [-13.98, -16.215, 21.213], [-16.222, -4.272, 21.213], [-16.891, -8.916, 21.213], [-17.56, -13.561, 21.213], [-9.363, -2.502, 23.611], [-12.943, 0.152, 23.611], [-13.612, -4.493, 23.611], [-14.281, -9.138, 23.611], [-14.95, -13.782, 23.611], [-10.032, -7.147, 23.611], [-10.701, -11.792, 23.611], [-18.53, -11.128, 23.611], [-6.753, -2.724, 25.224], [-10.333, -0.07, 25.224], [-11.002, -4.714, 25.224], [-11.671, -9.359, 25.224], [-12.34, -14.003, 25.224], [-14.582, -2.06, 25.224], [-15.252, -6.705, 25.224], [-15.921, -11.349, 25.224]]}, "structure_relaxed_by_DFT": {"cell_angstrom": [[-7.16, 5.308, 0.0], [-6.257, -15.924, 0.0], [0.0, 0.0, 30.724]], "elements": ["Zr", "Zr", "Zr", "Zr", "Zr", "O", "O", "O", "O", "O", "O", "O", "O", "O", "O", "O", "O", "O", "O", "O", "O", "O", "O", "O", "O", "Si", "Si", "Si", "Si", "Si", "Si", "Si", "Si", "Si", "Si", "O", "O", "O", "O", "O", "O", "O", "O", "O", "O", "O", "O", "O", "O", "O", "O", "O", "O", "O", "O", "Zr", "Zr", "Zr", "Zr", "Zr", "Zr", "Zr", "Zr", "Zr", "Zr", "O", "O", "O", "O", "O", "O", "O", "O", "O", "O", "O", "O", "O", "O", "O", "O", "O", "O", "O", "O", "Si", "Si", "Si", "Si", "Si", "Si", "Si", "Si", "Si", "Si", "O", "O", "O", "O", "O", "O", "O", "O", "O", "O", "O", "O", "O", "O", "O", "O", "O", "O", "O", "O", "Zr", "Zr", "Zr", "Zr", "Zr", "Bi", "Bi", "Bi", "Bi", "Bi", "Bi", "Bi", "Bi", "Bi", "Bi", "Bi", "Bi", "Bi", "Bi", "Bi", "Bi", "Bi", "Bi", "Bi", "Bi", "Bi", "Bi", "Bi", "Bi", "Bi", "Bi", "Bi", "Bi", "Bi", "Bi", "Bi", "Bi", "Bi", "Bi", "Bi", "Bi", "Bi", "Bi", "Bi", "Bi", "Bi", "Bi", "Bi", "Bi", "Bi", "Bi", "Bi", "Bi"], "positions_angstrom": [[-7.062, -9.158, 5.588], [-8.674, -3.85, 5.588], [-3.127, -3.85, 5.588], [-4.74, 1.458, 5.588], [-12.609, -9.158, 5.588], [-6.069, -7.406, 5.5], [-7.682, -2.098, 5.5], [-2.134, -2.098, 5.5], [-10.004, -12.714, 5.5], [-11.617, -7.406, 5.5], [-4.514, -5.309, 5.5], [-6.127, -0.001, 5.5], [-0.579, -0.001, 5.5], [-8.449, -10.617, 5.5], [-10.062, -5.309, 5.5], [-3.137, -7.955, 5.89], [-4.75, -2.647, 5.89], [-6.362, 2.661, 5.89], [-7.072, -13.263, 5.89], [-8.684, -7.955, 5.89], [-5.495, -10.319, 6.271], [-7.108, -5.011, 6.271], [-8.721, 0.297, 6.271], [-3.173, 0.297, 6.271], [-11.043, -10.319, 6.271], [-5.768, -6.004, 6.243], [-7.381, -0.696, 6.243], [-1.833, -0.696, 6.243], [-9.703, -11.312, 6.243], [-11.316, -6.004, 6.243], [-8.624, -8.001, 7.475], [-10.237, -2.692, 7.475], [-4.689, -2.692, 7.475], [-6.302, 2.616, 7.475], [-7.011, -13.308, 7.475], [-7.294, -8.987, 7.636], [-8.907, -3.679, 7.636], [-3.359, -3.679, 7.636], [-4.972, 1.629, 7.636], [-5.681, -14.295, 7.636], [-5.643, -6.097, 7.909], [-7.256, -0.789, 7.909], [-1.708, -0.789, 7.909], [-9.578, -11.405, 7.909], [-11.191, -6.097, 7.909], [-4.353, -8.579, 8.271], [-5.966, -3.271, 8.271], [-7.579, 2.037, 8.271], [-8.288, -13.887, 8.271], [-9.901, -8.579, 8.271], [-8.441, -6.611, 8.271], [-2.894, -6.611, 8.271], [-4.506, -1.303, 8.271], [-6.119, 4.005, 8.271], [-6.828, -11.919, 8.271], [-5.774, -10.114, 8.592], [-7.386, -4.806, 8.592], [-8.999, 0.502, 8.592], [-3.452, 0.502, 8.592], [-11.321, -10.114, 8.592], [-4.683, -6.81, 9.659], [-6.296, -1.5, 9.659], [-0.75, -1.5, 9.658], [-8.62, -12.122, 9.653], [-10.226, -6.804, 9.652], [-7.542, -10.33, 10.01], [-9.145, -5.02, 10.016], [-3.61, -5.02, 9.989], [-5.22, 0.287, 10.007], [-13.08, -10.326, 10.007], [-6.08, -8.364, 10.017], [-7.696, -3.048, 10.009], [-2.15, -3.052, 9.988], [-3.759, 2.253, 10.013], [-11.625, -8.354, 10.003], [-6.412, -5.534, 10.36], [-8.018, -0.223, 10.36], [-2.474, -0.219, 10.354], [-10.341, -10.871, 10.335], [-4.752, -10.821, 10.332], [-10.315, -2.633, 10.653], [-4.771, -2.632, 10.628], [-6.384, 2.67, 10.637], [-7.096, -13.256, 10.635], [-8.698, -7.931, 10.651], [-7.379, -8.927, 10.798], [-8.988, -3.612, 10.801], [-3.448, -3.614, 10.77], [-5.059, 1.69, 10.796], [-5.761, -14.227, 10.787], [-6.275, -5.616, 12.021], [-7.889, -0.318, 12.016], [-2.346, -0.316, 12.017], [-10.238, -10.957, 11.992], [-4.651, -10.91, 11.991], [-4.944, -6.598, 11.982], [-6.561, -1.305, 12.011], [-1.022, -1.31, 11.968], [-8.892, -11.917, 12.022], [-10.494, -6.606, 12.012], [-7.335, -8.973, 12.395], [-8.914, -3.66, 12.399], [-3.376, -3.671, 12.359], [-5.0, 1.64, 12.393], [-5.694, -14.262, 12.382], [-7.533, -6.31, 12.78], [-9.152, -0.993, 12.769], [-3.606, -0.976, 12.771], [-11.485, -11.624, 12.745], [-5.965, -11.556, 12.644], [-4.357, -9.527, 12.754], [-6.027, -4.216, 12.773], [-7.611, 1.079, 12.779], [-2.051, 1.09, 12.757], [-10.0, -9.512, 12.668], [-3.41, -7.748, 12.737], [-4.983, -2.46, 12.721], [-6.636, 2.858, 12.721], [-7.307, -13.061, 12.714], [-8.965, -7.797, 12.724], [-8.373, -4.943, 14.989], [-12.175, -2.436, 15.535], [-12.794, -7.193, 15.524], [-13.447, -11.764, 15.605], [-14.11, -16.378, 15.429], [-16.144, -4.731, 15.402], [-17.057, -9.157, 15.258], [-17.667, -13.752, 15.716], [-9.452, -2.693, 16.932], [-13.209, 0.027, 17.004], [-13.624, -4.72, 17.118], [-14.526, -9.306, 17.061], [-14.979, -13.975, 17.131], [-9.896, -7.333, 16.629], [-10.768, -12.062, 17.036], [-18.649, -11.204, 17.072], [-6.745, -2.773, 19.411], [-10.325, -0.119, 19.411], [-10.994, -4.764, 19.411], [-11.663, -9.408, 19.411], [-12.332, -14.053, 19.411], [-14.574, -2.11, 19.411], [-15.243, -6.754, 19.411], [-15.912, -11.399, 19.411], [-8.384, -4.985, 21.023], [-11.964, -2.331, 21.023], [-12.634, -6.975, 21.023], [-13.303, -11.62, 21.023], [-13.972, -16.264, 21.023], [-16.214, -4.321, 21.023], [-16.883, -8.966, 21.023], [-17.552, -13.61, 21.023], [-9.354, -2.552, 23.422], [-12.935, 0.102, 23.422], [-13.604, -4.543, 23.422], [-14.273, -9.187, 23.422], [-14.942, -13.832, 23.422], [-10.024, -7.197, 23.422], [-10.693, -11.841, 23.422], [-18.522, -11.178, 23.422], [-6.745, -2.773, 25.035], [-10.325, -0.119, 25.035], [-10.994, -4.764, 25.035], [-11.663, -9.408, 25.035], [-12.332, -14.053, 25.035], [-14.574, -2.11, 25.035], [-15.243, -6.754, 25.035], [-15.912, -11.399, 25.035]]}, "run_times": ["search of a film's placings with PET-MAD (168 atoms): 111 s on 16 vCPUs (AMD EPYC).", "r²SCAN+rVV10 relaxation of a slab, 5 runs (48 to 168 atoms): 34 to 626 s each on 16 vCPUs (AMD EPYC).", "r²SCAN+rVV10 levels of a slab (168 atoms): 126 s on 16 vCPUs (AMD EPYC)."]}